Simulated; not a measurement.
{"step": "SiHCl3* → SiCl3* + H*", "covered_by": "Cl*, 10 in the cell, or 9.0 a nm²", "face": "CoSi₂(111)", "about": "Part of a network of reactions for the thermal atomic layer deposition of CoSi2 on itself. The slab was cut from the crystal at rev-vdW-DF2's lattice (a = 5.349 Å), and is 10.7 Å thick, with its lowest 50% of atoms held and Si outermost. In rev-vdW-DF2 it had the lowest surface energy of 18 endings of 9 low-index faces that aren't polar, each in its smallest cell, at chemical potentials midway between those of the film's equilibria with its two neighbouring solids. In rev-vdW-DF2's tests of this slab with Cl, CO and an adatom, a finer k-mesh than the energies' moved an energy of adsorption by up to 0.02 eV (1.6%), a wider cell (where the site was the same) by 0.01 eV (1.2%), and more held layers by 0.09 eV (7.5%), where the percentages are of those energies' mean size.", "method": "Plane-wave PAW DFT in our DFT code. rev-vdW-DF2 made the structures and vibrations, from starts that learned potentials proposed, and r²SCAN+rVV10, optB88-vdW and RPBE are single points on those structures. optB88-vdW is close kin to rev-vdW-DF2, so their agreement shows little. RPBE has no dispersion, so it binds large fragments too weakly, to the slab and to each other. A star marks what is adsorbed. Energies are electronic, with no zero-point energy unless they say so. PET-MAD ran with D3 dispersion. The slab is Co36Si72, with its lowest 54 atoms held, in a cell of 1.12 nm² by 30 Å, with a dipole correction. Its k-mesh is 2×2 shifted for structures and 3×3 shifted for energies, which are extrapolated from a Gaussian smearing of 0.2 eV. Each energy had a search for lower electronic states. rev-vdW-DF2's also tested for a magnet, and the other methods have spin only where it found one. In a bond or a structure the slab's atoms are marked (s) and the layer's (l), and z is from the slab's highest atom under the layer alone. Atoms count as bonded within 1.22 times the sum of their covalent radii plus 0.1 Å, and hollows of different stacking aren't told apart. Wavenumbers are with the slab held still, so by the reduced mass the stretch of a bond to one of its atoms is too low, by up to about half where that atom is much the lighter. The layer is held still too, so the stretch of a heavy atom's bond to one of its light atoms can be several times too low. The layer's copies are spectators, and whatever the equation names is added to them. Every structure has that same count, which stay whole on the slab but are arranged anew, and its energy is taken against the layer alone, as its own search arranged it, which needn't be the lowest way. What is added can squeeze the spectators into the rest of a small cell, which can cost more than on a wide face at this coverage. Only a metal atom that is added, bare or in a complex, may bond to spectators, and not if one of its ligands is their like. Any other bond to one counts as another species, and so as another step. Whether such a layer would form, or last at a process's temperature, isn't tested here. Each reactant and product is at its lowest found, in a cell of its own with the whole layer. But SiHCl3* was sought by landing the free molecule, so a lower form may lie behind a barrier. A path may pass through such a form, and the values still count from the given one.", "the_layer_alone_in_rev-vdW-DF2": {"copies_by_their_bonds": {"Cl to 1 Si": 9, "Cl to 1 Co and 1 Si": 1}, "it_rebuilds_the_face": "It moves atoms of the slab by up to about 1.5 Å."}, "search": "The learned potential PET-MAD began 18 scans and 40 guesses with the bonds half made, tried tops in 112 further arrangements of the spectators, and refined the lowest. DFT tried 2 of its lowest paths, and a lower one may exist. Moves between sites, of the spectators too, are taken to be faster than the step.", "known_errors": ["Against 15 barriers of small molecules on Ru, Rh, Ir and NiAl, derived from measurements (three are those of functionals that match molecular beams, one of them RPBE), the mean absolute error was 0.41 eV (46% of the mean size) in rev-vdW-DF2, 0.50 (55%) in r²SCAN+rVV10, 0.35 (39%) in optB88-vdW and 0.16 (18%) in RPBE. On average rev-vdW-DF2 put the 7 from the gas 0.56 eV (77%) too low, the 5 splittings on the surface 0.29 eV (31%) too low and the 3 recombinations 0.28 eV (22%) too high. In rev-vdW-DF2, 29 differences between them of over 0.2 eV (0.87 on average) were 58% off, and 86% had the right sign. So rev-vdW-DF2 missed our pass mark (0.2 eV and 25%, with differences under 50% off and 85% right in sign). RPBE met it. Trends between faces are barely tested. No measured case had a halogen, a precursor or a large ligand, or was on Mo or a silicide.", "That check is of clean faces. Among spectators only two values were checked, water's binding among O on Ru and CO's barrier to burning among O on Rh (with 0.44 of a layer, against the measured 0.5), and the mean absolute error was 0.18 eV (20% of the mean size) in rev-vdW-DF2, 0.33 (37%) in r²SCAN+rVV10, 0.18 (21%) in optB88-vdW and 0.27 (30%) in RPBE. These are too few for a pass.", "A lower arrangement may exist. A fragment that is no step's reactant has seldom had such a start.", "Of 161 random states and tops on covered faces, a search twice as long from another seed found one lower by over 0.1 eV for 29 (18%), by 1.12 eV at most, and only a higher one for 25. It found one for 1 of the 2 that had none.", "In 14 random cases with no spin in the narrower cells, VASP's r²SCAN+rVV10 gave the saddles' heights over their two ends within 0.008 eV of this program's on average (1.0% of their mean size), and 0.04 eV at worst."], "outcome": "The top is a saddle that was converged on DFT's forces, with a negative curvature along its mode. DFT relaxations from its two sides gave the structures before and after it. Those could stop at 0.05 eV/Å, so either may be a shelf and no true minimum.", "top_above_the_reactants_eV": {"covered": {"rev-vdW-DF2": 2.66, "r²SCAN+rVV10": 2.89, "optB88-vdW": 2.73, "RPBE": 4.33, "range": "1.67 eV, 53% of their mean size (0.23 eV without RPBE)"}, "clean": {"rev-vdW-DF2": 0.6, "r²SCAN+rVV10": 0.54, "optB88-vdW": 0.7, "RPBE": 0.72}}, "top_above_the_free_molecule_eV": {"covered": {"rev-vdW-DF2": 2.37, "r²SCAN+rVV10": 2.57, "optB88-vdW": 2.3, "RPBE": 4.48, "range": "2.18 eV, 74% of their mean size (0.27 eV without RPBE)", "signs": "agree"}, "clean": {"rev-vdW-DF2": 0.21, "r²SCAN+rVV10": 0.14, "optB88-vdW": 0.2, "RPBE": 0.95}}, "rise_of_the_top_from_the_clean_face_eV": {"rev-vdW-DF2": 2.15, "r²SCAN+rVV10": 2.44, "optB88-vdW": 2.1, "RPBE": 3.54, "range": "1.44 eV, 56% of their mean size (0.34 eV without RPBE)", "signs": "agree"}, "rates": {"about": "By transition-state theory, at kT/h over the highest in free energy of the top and the two sides, with no tunnelling, diffusion or count of equivalent paths. Where two fragments meet, a constant is per site, and is to be multiplied by both coverages. The adsorbate's atoms vibrate harmonically on a rigid slab, with imaginary modes and those under 50 cm⁻¹ raised to that, which understates the entropy of what is loosely bound. They leave out the layer's own vibrations and the entropy of its arrangements. The products apart have no energy here, so no rise to them is counted.", "°C": [200, 300, 400], "forward": {"rev-vdW-DF2_zero_point_change_to_the_top_eV": -0.06, "rev-vdW-DF2_prefactor_over_the_top_at_300_°C_per_s": "2.1e+11", "log10_rate_constant_per_s": {"rev-vdW-DF2": [-16.4, -11.6, -8.2], "r²SCAN+rVV10": [-18.9, -13.6, -9.9], "optB88-vdW": [-17.1, -12.2, -8.7], "RPBE": [-34.2, -26.2, -20.6], "range": [17.8, 14.6, 12.4], "range_without_RPBE": [2.5, 2.0, 1.7]}}, "from_the_gas": {"about": "Of an ideal gas that is trapped at every collision, and then either leaves or takes this step, on 15 sites a nm². It assumes a free way to where the path begins, which may be a ready hole in the layer, so the real chance may be orders of magnitude lower.", "collisions_per_site_and_s_at_10_Pa": [6900.0, 6300.0, 5800.0], "log10_chance_per_collision_if_the_way_in_is_free": {"rev-vdW-DF2": [-29.9, -25.3, -22.1], "r²SCAN+rVV10": [-32.0, -27.1, -23.7], "optB88-vdW": [-29.1, -24.7, -21.6], "RPBE": [-52.4, -43.9, -38.0], "range": [23.3, 19.2, 16.4], "range_without_RPBE": [2.9, 2.4, 2.1]}}}, "in_rev-vdW-DF2": {"apart": {"SiHCl3*": "it lies clear of the slab", "H*": "H to 1 Co and 1 Si"}, "along_the_path": {"before": {"eV_against_the_top_on_the_structures_mesh": -1.24, "parting_Si2–H3_Å": 1.48, "bonded": "it lies clear of the slab"}, "top": {"eV_against_the_top_on_the_structures_mesh": 0.0, "parting_Si2–H3_Å": 1.73, "bonded": "Si to 1 Co; H to 1 Co"}, "after": {"eV_against_the_top_on_the_structures_mesh": -0.14, "parting_Si2–H3_Å": 2.18, "bonded": "Si to 1 Co and 1 Si; H to 1 Co"}}, "at_the_top": {"bonds_to_the_slab_Å": {"Si2–Co(s)": [2.81], "H3–Co(s)": [1.55]}, "own_bonds_Å": {"Cl1–Si2": 2.06, "Si2–H3": 1.73, "Si2–Cl4": 2.04, "Si2–Cl5": 2.06}, "bader_charge_e": -0.04, "bader_charges_e": {"Cl1": -0.7, "Si2": 2.43, "H3": -0.38, "Cl4": -0.7, "Cl5": -0.69}, "work_function_eV": {"the_layer_alone": 5.88, "with_it": 5.52}, "wavenumbers_cm-1": "114i 54 67 84 116 121 175 185 218 330 412 529 550 753 1708", "to_the_nearest_spectators_Å": ["Cl1–Cl(l) 3.15", "Cl4–Cl(l) 3.15", "Si2–Cl(l) 3.28"], "structure_Å": "Cl1 0.00 0.00 2.31; Si2 1.20 -1.66 2.07; H3 1.17 -2.87 0.83; Cl4 2.93 -0.96 2.89; Cl5 0.51 -3.08 3.39; Co(s) 1.30 -2.41 -0.64; Cl(l) -0.74 2.95 1.47; Cl(l) 5.34 -1.48 0.93; Cl(l) -1.88 -2.21 1.08"}}, "notes": ["In RPBE the reactant lies above the free molecule at this structure, so barriers and rates from that state mean little there."], "notes_on_the_results": {"doubts": ["SiHCl3*, with the layer, moves an atom of the slab by about 1.47 Å, so it doesn't simply lie on the face as that was cut.", "H*, with the layer, moves an atom of the slab by about 1.57 Å, so it doesn't simply lie on the face as that was cut.", "The top, with the layer, moves an atom of the slab by about 1.07 Å, so it doesn't simply lie on the face as that was cut."]}, "run_times": ["a search for a fragment's layers with the learned potential PET-MAD (126 atoms): 2,509 s on 16 vCPUs (AMD EPYC).", "anneals by molecular dynamics, and relaxations with a learned potential, and not DFT (118 atoms): 99 s on one shared H100.", "relaxations with a learned potential, and not DFT (118 atoms): 2 s on one shared H100.", "rev-vdW-DF2 relaxation of a slab in our DFT code, 5 runs (118 atoms): 76 to 217 s each on 16 vCPUs (AMD EPYC).", "rev-vdW-DF2 single point on a slab in our DFT code, with a search for lower electronic states, 4 runs (118 to 123 atoms): 38 to 479 s each on 16 vCPUs (AMD EPYC).", "a search for a fragment's poses with the learned potential PET-MAD (113 atoms): 475 s on 16 vCPUs (AMD EPYC).", "a search for a step's saddles with the learned potential PET-MAD, 2 runs (113 to 123 atoms): 2,733 to 3,967 s each on 16 vCPUs (AMD EPYC).", "a search for a fragment's poses among spectators with the learned potential PET-MAD (123 atoms): 527 s on 16 vCPUs (AMD EPYC).", "rev-vdW-DF2 search for a saddle and its ends in our DFT code, with the learned potential PET-MAD choosing the steps (123 atoms): 1,103 s on 16 vCPUs (AMD EPYC).", "r²SCAN+rVV10 single point on a slab in our DFT code, with a search for lower electronic states, 2 runs (118 to 123 atoms): 235 to 333 s each on 16 vCPUs (AMD EPYC).", "optB88-vdW single point on a slab in our DFT code, with a search for lower electronic states, 2 runs (118 to 123 atoms): 89 to 94 s each on 16 vCPUs (AMD EPYC).", "RPBE single point on a slab in our DFT code, with a search for lower electronic states, 2 runs (118 to 123 atoms): 58 to 93 s each on 16 vCPUs (AMD EPYC).", "rev-vdW-DF2 force constants of an adsorbate by finite differences in our DFT code (123 atoms): 665 s on 16 vCPUs (AMD EPYC)."]}